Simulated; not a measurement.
{"formula": "HfZn2", "space_group": "Fd-3m", "property": "plasma frequency and Fermi velocity", "method": {"name": "r²SCAN", "program": "The DFT code and BoltzTraP2 26.3.1", "known_error": "In our tests on 28 metals, its plasma frequencies missed the measured ones by 13% in the median and were mostly too high, most of all in the magnets Fe and FeSn, at 1.7 and 2.6 times the measured."}, "notes": ["BoltzTraP2 interpolated the bands from 195 irreducible k-points. The sums over the Fermi surface are at 300 K, without spin–orbit coupling. The plasma frequency is Drude's, unscreened. All electrons are taken to have one mean free path λ, which isn't calculated. Correlations that make electrons heavier are left out.", "These are the figures of the magnetic order that is given, and can change much with that order.", "The remaining notes are on the crystal's structure and ground state.", "r²SCAN can give a metal moments that are too large, or that the real one lacks, and can choose the wrong order."], "structure": {"origin_choice": 2, "cell": {"a": 7.287}, "sites": [["Hf", "8a", 0.125, 0.125, 0.125], ["Zn", "16d", 0.5, 0.5, 0.5]], "relaxed_in": "r²SCAN", "starting_structure": "a measured one from the Crystallography Open Database"}, "values": {"plasma_frequency_eV": 4.25, "rms_fermi_velocity_1e5_m_per_s": 4.98, "resistivity_times_mean_free_path_1e-16_ohm_m2": 14.4, "spin_polarisation_of_current_percent": 2}, "ground_state": {"method": "r²SCAN", "program": "dft", "energy_above_hull_meV_per_atom": 0, "magnetic_order": "ferromagnetic"}, "notes_on_the_results": {"notes": ["The mean plasma frequency is 3.03 eV for the majority spin and 2.97 eV for the minority spin, which add in squares. In these sums the two spins have 0.22 and 0.22 states per eV and atom, with root-mean-square velocities of 5.04 and 4.92 × 10⁵ m/s. With one relaxation time, the current's spin polarisation is 2%, in favour of the majority spin."]}, "run_times": {"this_property": ["r²SCAN single point with band energies, 2 runs (6 atoms, 1,024 k-points, spin-polarised): 16 s (bands at 35 k-points) and 19 s (bands at 84 k-points) on 4 vCPUs (AMD EPYC).", "r²SCAN single point with band energies, 3 runs (6 atoms, 1,024 k-points, spin-polarised): from 19 s (bands at 195 k-points) to 23 s (bands at 320 k-points) on 16 vCPUs, summing to 61 s.", "BoltzTraP2, band interpolation and Boltzmann transport, 3 runs (6 atoms, 9 bands): from 12 s (35 irreducible k-points) to 13 s (195 irreducible k-points) on 4 vCPUs (AMD EPYC), summing to 37 s.", "Together these used 21 vCPU-minutes."]}}